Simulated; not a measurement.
{"material": "Sr₀.₅Pb₀.₅Hf₀.₅Ge₀.₅O₃/NaTa₀.₇₅Nb₀.₂₅O₃ on SrTiO₃(001)", "family": "junctions of perovskite oxides", "design": {"substrate": "SrTiO3", "face": "001", "first": "Sr0.5Pb0.5Hf0.5Ge0.5O3", "second": "NaTa0.75Nb0.25O3"}, "junction": "Sr₀.₅Pb₀.₅Hf₀.₅Ge₀.₅O₃/NaTa₀.₇₅Nb₀.₂₅O₃ on SrTiO₃(001)", "structure": "perovskite", "substrate": "SrTiO₃", "face": "(001)", "method": {"program": "dft", "version": "0.2.0 for most permittivities and relaxations of superlattices", "settings": "PAW at 520 eV. Each layer is relaxed in r²SCAN as a strained bulk crystal. Its band edges are those of a dielectric-dependent hybrid, which is PBE0 with its share of exact exchange set once to the inverse of the layer's electronic permittivity in r²SCAN. r²SCAN adds the shifts from a finer k-mesh and from spin–orbit coupling. The potentials at the atoms of an r²SCAN superlattice line up the two layers, whose middles are held while the interfaces relax, and the barriers are the mean of its two interfaces'."}, "check_against_measurements": {"summary": "The barrier for holes was compared with five measured junctions (Schafranek et al., 2011; Treske et al., 2015; Baniecki et al., 2017; Kim et al., 2019; Hoffmann et al., 2026), which are too few for a verdict. Two of the five are photoemission values that their authors think 0.3 and 0.4 eV too small, and two more junctions were left out since laboratories disagree. Its mean error was 0.58 eV in a value, more than the measured values' mean size of 0.34 eV, and 0.43 eV in a change between two junctions, which beats predicting no change (0.73 eV) only through one of the five. Two barriers calculated as 1.1 eV were measured as 0.16 and 0.30 eV, and one calculated as −0.54 eV as 0.15 eV. HSE06, which hadn't been chosen beforehand, did better on the same five, with 0.37 eV in a value and 0.16 eV in a change. The barrier for electrons did worse than predicting no change, with a mean error of 1.2 eV on six junctions, whose values were derived from valence offsets and gaps, or from tunnelling fits that their authors call underestimates (Kim et al., 2017 and 2019; Cho et al., 2021). Alloys and the gaps are unchecked.", "properties": {"barrier for holes": {"bar": "missed, with too few cases, an error in a change of 0.43 eV, against a bar of 0.35 and 0.73 for predicting no change, and an error in a value of 0.58 eV, against a bar of 0.17", "least_change_taken_as_resolved": "0.75 eV"}}, "failed": {"barrier for electrons": "an error in a change of 0.83 eV, against a bar of 0.13 and 0.27 for predicting no change"}}, "warnings": "An alloy is one small ordered cell, the interfaces are undoped, and the atoms don't vibrate. Whether a layer could be grown, or would relax its strain, separate or take another structure, is untested. Each bulk layer keeps a centre of inversion, so a ferroelectric is calculated unpolarised. The superlattice's free planes can polarise. In five junctions with a titanate, barring their moves in the plane changed the r²SCAN line-up by up to 0.05 eV. Relaxed in the DFT code's r²SCAN, eleven alloys' lattice constants lay from 0.1% below to 0.8% above the interpolated ones, so an alloy's strains can be out by that much. Two B cations in equal amounts are in rock-salt order, whose gap may be far from a random alloy's. The layers share an AO plane at one interface and a BO₂ plane at the other, and the barriers are the mean of the two. Those planes leave no charge even where the cations' valences differ, so any electron gas is left out.", "definitions": "The barrier for electrons is the second layer's conduction edge less the first's, and that for holes is the first's valence edge less the second's. Of the four methods, the last is the result, and the only one that the check against measurements speaks of. The substrate only sets the lattice in the plane. Strain is positive under tension, against a lattice that in an alloy is interpolated linearly between calculated ones.", "barriers_from_the_first_layer_into_the_second_eV": {"r²SCAN": {"electrons": -2.088, "holes": 0.854}, "HSE06": {"electrons": -1.963, "holes": 1.074}, "dielectric-dependent hybrid": {"electrons": -1.959, "holes": 1.026}, "that hybrid with spin–orbit coupling": {"electrons": -1.149, "holes": 1.037}}, "calculated_alignment": "staggered (type II)", "layers": [{"material": "Sr₀.₅Pb₀.₅Hf₀.₅Ge₀.₅O₃", "is_an_ordered_model_of_an_alloy": true, "strains_along_the_cell_vectors_in_the_plane_percent": [-1.37, -1.37], "principal_strains_in_the_plane_percent": [-1.37, -1.37], "strain_along_the_growth_percent": 1.33, "mean_bonds_A": {"Hf–O": 2.061, "Ge–O": 1.895}, "mean_B_O_B_angles_degrees": {"in the plane": 168.1, "across the plane": 179.9}, "electronic_permittivity_r2scan": 4.84, "share_of_exact_exchange": 0.206, "orbitals_of_the_edges_r2scan": {"valence": {"O 2p": 0.742, "Pb 6s": 0.252}, "conduction": {"O 2s": 0.127, "O 2p": 0.1, "Hf 6s": 0.01, "Hf 5d": 0.067, "Ge 4p": 0.011, "Sr 4s": 0.006, "Sr 5s": 0.046, "Pb 6p": 0.628}}, "gap_eV": {"r²SCAN": 4.048, "HSE06": 4.659, "dielectric-dependent hybrid": 5.032, "that hybrid with spin–orbit coupling": 4.183}, "structure_before_relaxing_A": {"symbols": ["O", "O", "O", "O", "O", "O", "O", "O", "O", "O", "O", "O", "Hf", "Ge", "Ge", "Hf", "Sr", "Pb", "Sr", "Pb"], "cell": [[5.524, 0.0, 0.0], [0.0, 5.524, 0.0], [0.0, 0.0, 7.986055]], "positions": [[1.2429, 1.5191, -0.199677], [4.0049, 1.2429, 0.199677], [1.5191, 4.2811, -0.199677], [4.2811, 4.0049, 0.199677], [0.276165, 0.0, 1.996514], [2.485835, 2.762, 1.996514], [1.5191, 1.2429, 4.192705], [4.2811, 1.5191, 3.793351], [1.2429, 4.0049, 4.192705], [4.0049, 4.2811, 3.793351], [-0.276165, 0.0, 5.989542], [3.038165, 2.762, 5.989542], [0.0, 0.0, 0.0], [2.762, 2.762, 0.0], [0.0, 0.0, 3.993028], [2.762, 2.762, 3.993028], [2.762, 0.0, 1.996514], [0.0, 2.762, 1.996514], [2.762, 0.0, 5.989542], [0.0, 2.762, 5.989542]]}, "structure_after_relaxing_A": {"symbols": ["O", "O", "O", "O", "O", "O", "O", "O", "O", "O", "O", "O", "Hf", "Ge", "Ge", "Hf", "Sr", "Pb", "Sr", "Pb"], "cell": [[5.524, 0.0, 0.0], [0.0, 5.524, 0.0], [0.000329, -2e-05, 8.025119]], "positions": [[1.31626, 1.569723, 8.023239], [3.922991, 1.282829, 0.001539], [1.601338, 4.241151, 8.02358], [4.208069, 3.954257, 0.00188], [0.002209, -0.000532, 2.081949], [2.759124, 2.762109, 1.930644], [1.479935, 1.16044, 4.014086], [4.332653, 1.446677, 4.010806], [1.191676, 4.077303, 4.014313], [4.044394, 4.36354, 4.011032], [5.522119, 0.000512, 5.94317], [2.765204, 2.76187, 6.094474], [-0.0, 0.0, -0.0], [2.762, 2.762, -0.0], [0.000164, -1e-05, 4.012559], [2.762164, 2.76199, 4.012559], [2.761763, 0.000451, 2.006329], [0.001286, 2.762707, 2.006164], [2.762565, -0.000472, 6.018789], [-0.000957, 2.761273, 6.018955]]}}, {"material": "NaTa₀.₇₅Nb₀.₂₅O₃", "is_an_ordered_model_of_an_alloy": true, "strains_along_the_cell_vectors_in_the_plane_percent": [0.6, 0.6], "principal_strains_in_the_plane_percent": [0.6, 0.6], "strain_along_the_growth_percent": -0.06, "mean_bonds_A": {"Ta–O": 1.984, "Nb–O": 1.986}, "mean_B_O_B_angles_degrees": {"in the plane": 158.5, "across the plane": 157.5}, "electronic_permittivity_r2scan": 4.94, "share_of_exact_exchange": 0.202, "orbitals_of_the_edges_r2scan": {"valence": {"O 2p": 0.995}, "conduction": {"O 2p": 0.018, "Ta 5d": 0.422, "Nb 4d": 0.557}}, "gap_eV": {"r²SCAN": 2.814, "HSE06": 3.77, "dielectric-dependent hybrid": 4.099, "that hybrid with spin–orbit coupling": 4.071}, "structure_before_relaxing_A": {"symbols": ["O", "O", "O", "O", "O", "O", "O", "O", "O", "O", "O", "O", "Ta", "Ta", "Ta", "Nb", "Na", "Na", "Na", "Na"], "cell": [[5.524, 0.0, 0.0], [0.0, 5.524, 0.0], [0.0, 0.0, 7.737134]], "positions": [[1.2429, 1.5191, -0.193439], [4.0049, 1.2429, 0.193439], [1.5191, 4.2811, -0.193439], [4.2811, 4.0049, 0.193439], [0.276184, 0.0, 1.934284], [2.485816, 2.762, 1.934284], [1.2429, 1.5191, 4.062007], [4.0049, 1.2429, 3.675128], [1.5191, 4.2811, 4.062007], [4.2811, 4.0049, 3.675128], [-0.276184, 0.0, 5.802851], [3.038184, 2.762, 5.802851], [0.0, 0.0, 0.0], [2.762, 2.762, 0.0], [0.0, 0.0, 3.868567], [2.762, 2.762, 3.868567], [2.762, 0.0, 1.934284], [0.0, 2.762, 1.934284], [2.762, 0.0, 5.802851], [0.0, 2.762, 5.802851]]}, "structure_after_relaxing_A": {"symbols": ["O", "O", "O", "O", "O", "O", "O", "O", "O", "O", "O", "O", "Ta", "Ta", "Ta", "Nb", "Na", "Na", "Na", "Na"], "cell": [[5.524, 0.0, 0.0], [0.0, 5.524, 0.0], [-0.000158, -0.000215, 7.760597]], "positions": [[1.204755, 1.555228, 7.487307], [3.966754, 1.206365, 0.273027], [1.557088, 4.31742, 7.48757], [4.319086, 3.968557, 0.27329], [0.380683, 0.066724, 1.940067], [2.38112, 2.828564, 1.939542], [1.19794, 1.559905, 4.152699], [3.962334, 1.200125, 3.60819], [1.561508, 4.323659, 4.152407], [4.325902, 3.963879, 3.607897], [5.143158, -0.066939, 5.820529], [3.142722, 2.695221, 5.821054], [0.0, 0.0, -0.0], [2.762, 2.762, -0.0], [-7.9e-05, -0.000108, 3.880298], [2.761921, 2.761892, 3.880298], [2.785203, -0.119531, 1.943548], [-0.024682, 2.643987, 1.943536], [2.738639, 0.119316, 5.817049], [0.024523, 2.879798, 5.817061]]}}], "superlattice": {"thicknesses_A": {"NaTa₀.₇₅Nb₀.₂₅O₃": 21.3, "Sr₀.₅Pb₀.₅Hf₀.₅Ge₀.₅O₃": 26.1}, "atoms_held": [1, 3, 6, 8, 11, 14, 17, 20, 23, 26, 29, 31, 34, 36, 39, 42, 45, 48, 51, 53, 56, 59, 63, 66, 70, 73, 76, 79, 82, 85, 89, 92, 95, 98, 102, 105, 108, 111, 115, 118], "structure_before_relaxing_A": {"symbols": ["O", "O", "O", "O", "O", "O", "O", "O", "O", "O", "O", "O", "O", "O", "O", "O", "O", "O", "O", "O", "O", "O", "O", "O", "O", "O", "O", "O", "O", "O", "O", "O", "O", "Ta", "Ta", "Ta", "Ta", "Ta", "Ta", "Ta", "Ta", "Nb", "Nb", "Nb", "Na", "Na", "Na", "Na", "Na", "Na", "Na", "Na", "Na", "Na", "Na", "O", "O", "O", "O", "O", "O", "O", "O", "O", "O", "O", "O", "O", "O", "O", "O", "O", "O", "O", "O", "O", "O", "O", "O", "O", "O", "O", "O", "O", "O", "O", "O", "O", "O", "O", "O", "O", "O", "O", "Hf", "Hf", "Hf", "Ge", "Ge", "Ge", "Ge", "Ge", "Ge", "Ge", "Hf", "Hf", "Hf", "Sr", "Sr", "Sr", "Pb", "Pb", "Pb", "Sr", "Sr", "Sr", "Sr", "Pb", "Pb", "Pb"], "cell": [[5.524, 0.0, 0.0], [0.0, 5.524, 0.0], [0.000635, -0.000656, 47.423278]], "positions": [[1.205548, 1.554787, 47.149989], [1.204755, 1.555228, 7.487307], [1.204597, 1.555013, 15.247904], [3.966596, 1.20615, 8.033624], [3.966438, 1.205935, 15.794221], [1.557881, 4.316979, 47.150252], [1.557088, 4.31742, 7.48757], [1.55693, 4.317205, 15.248167], [4.318928, 3.968342, 8.033887], [4.31877, 3.968127, 15.794484], [0.380683, 0.066724, 1.940067], [0.380525, 0.066509, 9.700664], [0.380367, 0.066294, 17.461261], [2.38112, 2.828564, 1.939542], [2.380962, 2.828349, 9.700139], [2.380804, 2.828134, 17.460736], [1.19794, 1.559905, 4.152699], [1.197782, 1.55969, 11.913296], [1.197624, 1.559475, 19.673893], [3.962334, 1.200125, 3.60819], [3.962176, 1.19991, 11.368787], [3.962018, 1.199695, 19.129384], [1.561508, 4.323659, 4.152407], [1.56135, 4.323444, 11.913004], [1.561192, 4.323229, 19.673601], [4.325902, 3.963879, 3.607897], [4.325744, 3.963664, 11.368494], [4.325586, 3.963449, 19.129091], [5.143158, 5.457061, 5.820529], [5.143, 5.456846, 13.581126], [3.142722, 2.695221, 5.821054], [3.142564, 2.695006, 13.581651], [3.142406, 2.694791, 21.342248], [0.0, 0.0, 0.0], [5.523842, 5.523785, 7.760597], [5.523684, 5.52357, 15.521194], [2.761842, 2.761785, 7.760597], [2.761684, 2.76157, 15.521194], [5.523921, 5.523892, 3.880298], [5.523763, 5.523677, 11.640895], [5.523605, 5.523462, 19.401492], [2.761921, 2.761892, 3.880298], [2.761763, 2.761677, 11.640895], [2.761605, 2.761462, 19.401492], [2.785203, 5.404469, 1.943548], [2.785045, 5.404254, 9.704145], [2.784887, 5.404039, 17.464742], [5.499318, 2.643987, 1.943536], [5.49916, 2.643772, 9.704133], [5.499002, 2.643557, 17.46473], [2.738639, 0.119316, 5.817049], [2.738481, 0.119101, 13.577646], [0.024523, 2.879798, 5.817061], [0.024365, 2.879583, 13.577658], [0.024207, 2.879368, 21.338255], [1.315579, 1.569147, 23.346042], [1.315908, 1.569127, 31.371161], [1.316237, 1.569107, 39.39628], [3.922639, 1.282233, 23.349461], [3.922968, 1.282213, 31.37458], [3.923297, 1.282193, 39.399699], [3.922991, 1.282829, 0.001539], [1.600657, 4.240575, 23.346383], [1.600986, 4.240555, 31.371502], [1.601315, 4.240535, 39.396621], [4.207717, 3.953661, 23.349802], [4.208046, 3.953641, 31.374921], [4.208375, 3.953621, 39.40004], [4.208069, 3.954257, 0.00188], [0.001857, 5.522872, 25.429871], [0.002186, 5.522852, 33.45499], [0.002515, 5.522832, 41.480109], [2.758772, 2.761513, 25.278566], [2.759101, 2.761493, 33.303685], [2.75943, 2.761473, 41.328804], [1.479583, 1.159844, 27.362008], [1.479912, 1.159824, 35.387127], [1.480241, 1.159804, 43.412246], [4.332301, 1.446081, 27.358728], [4.33263, 1.446061, 35.383847], [4.332959, 1.446041, 43.408966], [1.191324, 4.076707, 27.362235], [1.191653, 4.076687, 35.387354], [1.191982, 4.076667, 43.412473], [4.044042, 4.362944, 27.358954], [4.044371, 4.362924, 35.384073], [4.0447, 4.362904, 43.409192], [5.521438, -6.4e-05, 21.265973], [5.521767, -8.4e-05, 29.291092], [5.522096, -0.000104, 37.316211], [5.522425, -0.000124, 45.34133], [2.764852, 2.761274, 29.442396], [2.765181, 2.761254, 37.467515], [2.76551, 2.761234, 45.492634], [5.523648, 5.523404, 23.347922], [5.523977, 5.523384, 31.373041], [5.524306, 5.523364, 39.39816], [2.761648, 2.761404, 23.347922], [2.761977, 2.761384, 31.373041], [2.762306, 2.761364, 39.39816], [2.762, 2.762, 0.0], [5.523812, 5.523394, 27.360481], [5.524141, 5.523374, 35.3856], [5.52447, 5.523354, 43.410719], [2.761812, 2.761394, 27.360481], [2.762141, 2.761374, 35.3856], [2.76247, 2.761354, 43.410719], [2.761411, -0.000145, 25.354251], [2.76174, -0.000165, 33.37937], [2.762069, -0.000185, 41.404489], [0.000934, 2.762111, 25.354086], [0.001263, 2.762091, 33.379205], [0.001592, 2.762071, 41.404324], [2.761884, 5.522952, 21.341592], [2.762213, 5.522932, 29.366711], [2.762542, 5.522912, 37.39183], [2.762871, 5.522892, 45.416949], [5.522691, 2.760677, 29.366877], [5.52302, 2.760657, 37.391996], [5.523349, 2.760637, 45.417115]]}, "structure_after_relaxing_A": {"symbols": ["O", "O", "O", "O", "O", "O", "O", "O", "O", "O", "O", "O", "O", "O", "O", "O", "O", "O", "O", "O", "O", "O", "O", "O", "O", "O", "O", "O", "O", "O", "O", "O", "O", "Ta", "Ta", "Ta", "Ta", "Ta", "Ta", "Ta", "Ta", "Nb", "Nb", "Nb", "Na", "Na", "Na", "Na", "Na", "Na", "Na", "Na", "Na", "Na", "Na", "O", "O", "O", "O", "O", "O", "O", "O", "O", "O", "O", "O", "O", "O", "O", "O", "O", "O", "O", "O", "O", "O", "O", "O", "O", "O", "O", "O", "O", "O", "O", "O", "O", "O", "O", "O", "O", "O", "O", "Hf", "Hf", "Hf", "Ge", "Ge", "Ge", "Ge", "Ge", "Ge", "Ge", "Hf", "Hf", "Hf", "Sr", "Sr", "Sr", "Pb", "Pb", "Pb", "Sr", "Sr", "Sr", "Sr", "Pb", "Pb", "Pb"], "cell": [[5.524, 0.0, 0.0], [0.0, 5.524, 0.0], [0.000635, -0.000656, 47.423278]], "positions": [[1.37932, 1.427111, 47.25871], [1.204755, 1.555228, 7.487307], [1.192288, 1.564573, 15.237034], [3.966596, 1.20615, 8.033624], [3.945362, 1.18386, 15.765269], [1.421439, 4.153289, 47.25663], [1.557088, 4.31742, 7.48757], [1.562388, 4.32424, 15.28582], [4.318928, 3.968342, 8.033887], [4.33158, 3.955181, 15.794453], [0.25441, 0.015962, 1.926487], [0.380525, 0.066509, 9.700664], [0.343121, 0.141025, 17.451414], [2.520196, 2.787863, 1.873939], [2.380962, 2.828349, 9.700139], [2.42499, 2.76873, 17.469441], [1.153141, 1.56336, 4.081818], [1.197782, 1.55969, 11.913296], [1.18175, 1.600118, 19.682297], [3.893726, 1.110847, 3.648748], [3.962176, 1.19991, 11.368787], [3.92442, 1.149488, 19.262669], [1.584071, 4.326069, 4.075676], [1.56135, 4.323444, 11.913004], [1.655681, 4.411151, 19.526241], [4.386518, 3.882054, 3.647986], [4.325744, 3.963664, 11.368494], [4.383339, 3.922905, 19.145765], [5.158288, 5.434793, 5.821333], [5.143, 5.456846, 13.581126], [3.098164, 2.687418, 5.802886], [3.142564, 2.695006, 13.581651], [2.994503, 2.823145, 21.378832], [-0.012946, -0.000988, 0.02607], [5.523842, 5.523785, 7.760597], [5.516823, 5.534962, 15.506743], [2.761842, 2.761785, 7.760597], [2.765957, 2.763707, 15.529159], [5.489286, 5.598897, 3.899639], [5.523763, 5.523677, 11.640895], [5.486634, 5.470949, 19.369671], [2.78924, 2.841143, 3.819384], [2.761763, 2.761677, 11.640895], [2.699263, 2.745091, 19.451286], [2.718707, 5.530183, 1.863092], [2.785045, 5.404254, 9.704145], [2.747256, 5.419385, 17.450251], [5.54872, 2.75518, 1.859329], [5.49916, 2.643772, 9.704133], [5.505473, 2.62389, 17.445684], [2.726905, 0.161983, 5.783882], [2.738481, 0.119101, 13.577646], [0.029355, 2.91039, 5.78846], [0.024365, 2.879583, 13.577658], [-0.039233, 2.799836, 21.564762], [1.386269, 1.518042, 23.187731], [1.315908, 1.569127, 31.371161], [1.304257, 1.580712, 39.394322], [3.986944, 1.362521, 23.423715], [3.922968, 1.282213, 31.37458], [3.91618, 1.284411, 39.431781], [4.079502, 1.380271, 0.087247], [1.537009, 4.183011, 23.294168], [1.600986, 4.240555, 31.371502], [1.602607, 4.248873, 39.39226], [4.127392, 4.045557, 23.500457], [4.208046, 3.953641, 31.374921], [4.205347, 3.953965, 39.436582], [4.123076, 4.113194, 0.086037], [0.100467, 5.551493, 25.449325], [0.002186, 5.522852, 33.45499], [0.056725, 5.520683, 41.497346], [2.63491, 2.72481, 25.289211], [2.759101, 2.761493, 33.303685], [2.704281, 2.765794, 41.35634], [1.484293, 1.160752, 27.432411], [1.479912, 1.159824, 35.387127], [1.433976, 1.197571, 43.504223], [4.331083, 1.437738, 27.336162], [4.33263, 1.446061, 35.383847], [4.289663, 1.41539, 43.379758], [1.199944, 4.077745, 27.395139], [1.191653, 4.076687, 35.387354], [1.218197, 4.121121, 43.507864], [4.059384, 4.35247, 27.309748], [4.044371, 4.362924, 35.384073], [4.066173, 4.340719, 43.387253], [5.337118, -0.113064, 21.317071], [5.486727, -0.014086, 29.295526], [5.522096, -0.000104, 37.316211], [5.397437, 0.016094, 45.404227], [2.786487, 2.772077, 29.446544], [2.765181, 2.761254, 37.467515], [2.883229, 2.768268, 45.535706], [5.52302, 5.539709, 23.382422], [5.523977, 5.523384, 31.373041], [5.525352, 5.526247, 39.408147], [2.767735, 2.778295, 23.364222], [2.761977, 2.761384, 31.373041], [2.754006, 2.765397, 39.410888], [2.742545, 2.76417, 0.026646], [5.536349, 5.525793, 27.370068], [5.524141, 5.523374, 35.3856], [5.510369, 5.527633, 43.434994], [2.761383, 2.755242, 27.365694], [2.762141, 2.761374, 35.3856], [2.760856, 2.767543, 43.44394], [2.771105, 0.001454, 25.36514], [2.76174, -0.000165, 33.37937], [2.758456, 0.007719, 41.432527], [0.017598, 2.784125, 25.342668], [0.001263, 2.762091, 33.379205], [0.002818, 2.770012, 41.424814], [2.751153, 5.577287, 21.487833], [2.769691, 5.514747, 29.370688], [2.762542, 5.522912, 37.39183], [2.750404, 5.519545, 45.46206], [5.523229, 2.761333, 29.362038], [5.52302, 2.760657, 37.391996], [5.517091, 2.744824, 45.470025]]}}, "run_times": ["r²SCAN relaxation of a strained layer in the DFT code, 4 runs (20 atoms): 38 to 152 s each on 16 vCPUs (AMD EPYC, Intel Xeon).", "r²SCAN bands and permittivity of a strained layer in the DFT code, 2 runs (20 atoms): 79 to 212 s each on 16 vCPUs (AMD EPYC, Intel Xeon).", "r²SCAN, HSE06, dielectric-dependent hybrid and spin–orbit levels of a strained layer in the DFT code, 2 runs (20 atoms): 264 to 340 s each on 16 vCPUs (AMD EPYC).", "r²SCAN relaxation of the superlattice (120 atoms): 321 s on 16 vCPUs (AMD EPYC)."]}